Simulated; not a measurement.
{"material": "amorphous SiO₂/largely crystalline HfO₂ with an oxide layer of 50% Ac and 50% Hg", "family": "dipole layers between amorphous silica and largely crystalline hafnia", "design": {"dopant": "Hg", "codopant": "Ac", "share": 50}, "added_cations_1e14_per_cm2": {"Ac": 3.63, "Hg": 3.63}, "method": "Learned potentials made this structure. NEP89 quenched the two films, and PET-MAD relaxed them, and then, with every mass set to 25 u, melted the middle of the stack at 5000 K, held it at 3200 K for 4.5 ps, cooled it to 1400 K in 9 ps and then to 100 K, and relaxed it. r²SCAN at 500 eV (PAW, Γ point, dipole correction) then relaxed it for up to 12 steps, towards 0.12 eV/Å. Atoms tagged 0 stayed where the potentials put them, and those tagged 2 moved as one body. The undoped stacks' and crystalline oxides' values were calculated beforehand in the DFT code, with the same PAW files. A threshold shift is the vacuum step of a blank, which is the same stack with a layer of HfO₂, less this stack's.", "check_against_measurements": "This method missed its check: for six elements, differences between mean shifts were 0.32 V off, where 0.25 was allowed and predicting no change gives 0.44. That supports a large change's direction, and not its size. The other quantities are unchecked. No measured shift was compared for Ac. No measured shift was compared for Hg.", "limits": "There is no silicon channel, gate metal or fixed charge, and the layer was put at the interface by hand. The potentials have no explicit long-range electrostatics. PET-MAD's energies favour large dipoles more than r²SCAN's do, so it probably exaggerates differences between layers. The slab's free faces can set its gap. The melt's height is fixed by an assumed volume for each oxide, which the added thickness mostly repeats.", "note": "This is one small glass. Its step scatters from glass to glass by 0.6 to 1.2 V, depending on the layer, so only the mean of many is a prediction. A state's shares are as the DFT code divides it among the atoms, and another division would give other shares.", "zero_of_the_shifts": "The blank only adds HfO₂ to HfO₂, which should shift nothing, yet its vacuum step lies 0.26 ± 0.05 V from that of the stack with no layer, for an unknown cause. So the zero of these shifts is unsure by about that much, and those from the blank were mostly more negative than the measured ones.", "left_out_of_the_mean_because": "the gap was under 0.2 eV", "r2SCAN": {"vacuum_step_hafnia_less_silica_eV": -1.17, "slab_gap_eV": 0.139, "highest_filled_state_shares": {"Si": 0.02, "O": 0.91, "Hf": 0.01, "Ac": 0.01, "Hg": 0.04}, "lowest_empty_state_shares": {"Si": 0.0, "O": 0.96, "Hf": 0.03, "Ac": 0.0, "Hg": 0.0}, "threshold_shift_V": -0.922, "largest_force_left_eV_per_angstrom": 0.424, "dopants": {"Ac": {"effective_coordination_number": 6.33, "oxygen_bond_angstrom": 2.563, "share_of_its_oxygens_on_Si": 0.37, "share_of_its_oxygens_on_Hf": 0.68}, "Hg": {"effective_coordination_number": 1.99, "oxygen_bond_angstrom": 2.231, "share_of_its_oxygens_on_Si": 0.62, "share_of_its_oxygens_on_Hf": 0.25}}, "Si_O_Si_bridges": 43, "oxygens_on_one_Si": 10, "O_O_bonds": 0}, "structure_from_the_learned_potentials": {"cell_angstrom": [10.5, 10.5, 30.0], "elements": "Si O Si Si Si O O O O Si O O Si O O O O O Si O O Si O O Si Si O Si O Si O O O O Si O O Si O Si O O O Si Si O Si Si Si O Si O O O Si O O O O O O O O Si O O O O O Si O O O Hf Hf Hf Hf Hf Hf O Hf O Hf O O O O O Hf Hf O O O O Hf O O O Hf O O O O O Hf O O O O Hf Hf Hf Hf O O O O O O O O Hf O Hf O O O Hf O O O O Hf O O O O Hf O Hf O O Hf O Ac Hg O Ac O Hg O O O O O Ac O O O Hg Ac Hg", "tags": "111101100011101111100011001001100010010001111001001111000110010000110111121221211111212122211222211112121211212212112211112112211122112222221222111111111111111111", "positions_angstrom": [[7.841, 10.011, 14.052], [8.745, 10.427, 12.73], [5.491, 7.895, 13.4], [2.561, 7.724, 9.718], [8.864, 7.868, 6.654], [10.007, 2.196, 12.118], [1.793, 7.314, 11.079], [5.533, 2.681, 6.992], [7.373, 4.471, 6.352], [2.384, 2.802, 9.207], [6.842, 0.628, 14.653], [9.303, 4.167, 10.616], [4.987, 5.174, 12.184], [10.433, 10.126, 8.883], [5.393, 10.484, 10.732], [8.764, 1.067, 10.152], [6.081, 8.1, 9.767], [3.185, 1.599, 9.944], [7.6, 7.543, 9.632], [9.747, 3.645, 5.703], [7.304, 3.575, 8.796], [9.928, 2.061, 6.083], [5.808, 6.347, 12.99], [8.461, 8.241, 10.805], [4.35, 5.27, 9.112], [6.373, 3.944, 7.502], [3.468, 9.062, 9.91], [0.784, 9.171, 7.87], [3.167, 4.187, 8.992], [1.994, 4.994, 13.38], [0.846, 4.511, 12.294], [6.188, 0.344, 5.973], [8.029, 0.079, 7.818], [1.421, 7.861, 8.556], [0.103, 3.473, 11.312], [2.064, 2.247, 7.744], [4.922, 0.519, 8.326], [5.773, 2.358, 12.153], [10.311, 8.581, 6.733], [8.949, 4.845, 6.484], [3.718, 6.763, 9.191], [10.201, 8.914, 18.478], [4.332, 8.018, 14.518], [8.456, 4.607, 9.331], [4.741, 1.158, 9.835], [1.906, 10.106, 7.187], [2.13, 1.106, 6.611], [8.709, 1.258, 11.779], [5.07, 1.144, 6.825], [5.334, 5.141, 7.843], [4.962, 8.954, 10.563], [6.876, 8.675, 13.716], [5.481, 2.426, 10.51], [7.666, 5.934, 9.788], [7.746, 10.481, 6.213], [3.649, 1.097, 6.027], [9.071, 6.394, 5.979], [5.073, 5.213, 10.569], [5.849, 3.914, 12.677], [9.815, 1.931, 7.712], [0.899, 1.515, 5.612], [4.661, 1.665, 13.044], [9.45, 4.824, 8.041], [9.256, 0.728, 8.651], [8.181, 7.773, 8.139], [7.981, 8.925, 5.773], [3.441, 5.056, 12.626], [7.35, 1.977, 12.209], [8.751, 1.072, 5.495], [1.228, 6.936, 15.428], [4.727, 8.43, 12.065], [1.066, 3.04, 10.092], [1.807, 2.148, 17.035], [7.146, 9.08, 24.075], [3.553, 8.104, 16.717], [8.896, 6.496, 22.976], [5.393, 1.245, 22.974], [3.53, 4.778, 20.464], [5.394, 6.494, 22.978], [7.237, 6.213, 18.941], [7.177, 4.786, 20.359], [0.192, 0.922, 18.88], [8.94, 2.264, 19.143], [3.687, 8.354, 18.726], [1.893, 10.375, 24.445], [0.238, 3.422, 18.916], [0.149, 5.088, 22.497], [7.2, 0.874, 18.751], [0.145, 9.083, 24.076], [1.894, 6.495, 22.981], [0.141, 10.337, 22.492], [1.913, 3.581, 20.691], [5.392, 3.734, 20.622], [3.642, 10.332, 22.49], [0.145, 3.831, 24.078], [7.146, 2.358, 22.686], [1.892, 2.681, 24.502], [5.185, 6.242, 20.651], [8.978, 7.466, 19.192], [5.425, 2.05, 16.955], [8.958, 6.246, 20.897], [8.896, 7.932, 24.503], [7.162, 3.388, 18.829], [5.394, 10.373, 24.447], [7.198, 10.134, 20.387], [0.146, 7.613, 22.686], [3.63, 3.537, 18.8], [9.234, 2.317, 16.97], [8.892, 10.374, 24.451], [3.494, 9.881, 20.349], [8.896, 1.245, 22.976], [3.645, 9.081, 24.074], [0.152, 9.961, 20.31], [1.894, 7.935, 24.505], [8.92, 3.723, 20.599], [5.424, 9.018, 20.519], [7.146, 10.331, 22.49], [3.644, 7.607, 22.689], [5.567, 1.065, 20.826], [8.904, 8.896, 20.71], [1.796, 8.923, 20.505], [5.365, 2.276, 19.148], [0.144, 2.365, 22.683], [1.983, 2.164, 19.145], [10.298, 5.98, 18.706], [7.146, 7.608, 22.687], [8.892, 5.123, 24.448], [5.615, 7.545, 19.107], [8.863, 0.992, 20.798], [10.282, 6.316, 15.687], [5.395, 2.681, 24.5], [3.641, 5.08, 22.494], [0.207, 4.922, 20.375], [5.446, 7.602, 17.042], [7.142, 5.082, 22.492], [3.644, 2.358, 22.687], [5.392, 5.122, 24.45], [3.643, 3.829, 24.078], [8.896, 2.682, 24.504], [1.892, 1.247, 22.972], [1.953, 6.088, 20.808], [5.395, 7.932, 24.501], [7.145, 3.829, 24.076], [1.894, 5.124, 24.457], [3.511, 1.993, 15.246], [10.352, 7.74, 11.036], [7.258, 8.743, 18.752], [0.448, 4.259, 16.683], [3.953, 10.022, 16.313], [7.278, 2.786, 16.21], [1.719, 0.591, 14.477], [2.006, 3.957, 14.612], [1.643, 6.513, 13.877], [2.379, 6.335, 16.461], [1.515, 8.517, 15.706], [0.202, 10.485, 16.478], [1.913, 0.92, 20.834], [8.757, 9.635, 15.331], [3.692, 0.865, 18.957], [2.893, 9.557, 13.844], [6.345, 10.065, 16.743], [7.838, 4.78, 14.448]]}, "structure_after_r2SCAN": {"cell_angstrom": [10.5, 10.5, 30.0], "elements": "Si O Si Si Si O O O O Si O O Si O O O O O Si O O Si O O Si Si O Si O Si O O O O Si O O Si O Si O O O Si Si O Si Si Si O Si O O O Si O O O O O O O O Si O O O O O Si O O O Hf Hf Hf Hf Hf Hf O Hf O Hf O O O O O Hf Hf O O O O Hf O O O Hf O O O O O Hf O O O O Hf Hf Hf Hf O O O O O O O O Hf O Hf O O O Hf O O O O Hf O O O O Hf O Hf O O Hf O Ac Hg O Ac O Hg O O O O O Ac O O O Hg Ac Hg", "tags": "111101100011101111100011001001100010010001111001001111000110010000110111121221211111212122211222211112121211212212112211112112211122112222221222111111111111111111", "positions_angstrom": [[7.974, 9.918, 13.864], [8.841, 10.374, 12.553], [5.577, 7.762, 13.298], [2.579, 7.755, 9.7], [8.864, 7.868, 6.654], [10.099, 2.169, 12.113], [1.844, 7.497, 11.129], [5.533, 2.681, 6.992], [7.373, 4.471, 6.352], [2.384, 2.802, 9.207], [7.089, 0.588, 14.543], [9.328, 4.142, 10.614], [5.082, 5.127, 12.101], [10.433, 10.126, 8.883], [5.436, 10.445, 10.697], [8.778, 1.13, 10.119], [6.095, 8.046, 9.786], [3.232, 1.639, 9.97], [7.624, 7.516, 9.633], [9.747, 3.645, 5.703], [7.304, 3.575, 8.796], [9.928, 2.061, 6.083], [5.996, 6.321, 12.724], [8.47, 8.253, 10.787], [4.35, 5.27, 9.112], [6.373, 3.944, 7.502], [3.501, 9.083, 9.852], [0.784, 9.171, 7.87], [3.167, 4.187, 8.992], [2.136, 4.869, 13.29], [0.968, 4.458, 12.202], [6.188, 0.344, 5.973], [8.029, 0.079, 7.818], [1.421, 7.861, 8.556], [0.14, 3.45, 11.276], [2.064, 2.247, 7.744], [4.922, 0.519, 8.326], [5.883, 2.318, 12.078], [10.311, 8.581, 6.733], [8.949, 4.845, 6.484], [3.718, 6.763, 9.191], [10.634, 8.46, 18.408], [4.501, 7.66, 14.455], [8.47, 4.586, 9.335], [4.775, 1.15, 9.833], [1.906, 10.106, 7.187], [2.13, 1.106, 6.611], [8.787, 1.277, 11.735], [5.07, 1.144, 6.825], [5.334, 5.141, 7.843], [4.98, 8.936, 10.521], [6.887, 8.678, 13.559], [5.599, 2.389, 10.445], [7.712, 5.922, 9.808], [7.746, 10.481, 6.213], [3.649, 1.097, 6.027], [9.071, 6.394, 5.979], [5.156, 5.133, 10.493], [5.788, 3.824, 12.687], [9.815, 1.931, 7.712], [0.899, 1.515, 5.612], [4.839, 1.445, 12.876], [9.45, 4.824, 8.041], [9.256, 0.728, 8.651], [8.181, 7.773, 8.139], [7.981, 8.925, 5.773], [3.523, 5.166, 12.502], [7.473, 2.038, 12.199], [8.751, 1.072, 5.495], [1.382, 6.757, 15.442], [4.663, 8.37, 12.037], [1.036, 2.988, 10.03], [2.134, 1.779, 16.824], [7.565, 8.562, 23.912], [3.866, 7.807, 16.47], [9.315, 5.978, 22.813], [5.812, 0.726, 22.811], [4.013, 4.237, 20.31], [5.813, 5.976, 22.814], [7.663, 5.754, 18.72], [7.573, 4.325, 20.18], [0.562, 0.516, 18.669], [9.31, 1.84, 18.889], [4.172, 8.096, 18.591], [2.312, 9.857, 24.282], [0.683, 3.004, 18.733], [0.568, 4.569, 22.334], [7.574, 0.457, 18.652], [0.564, 8.565, 23.913], [2.313, 5.976, 22.818], [0.56, 9.819, 22.329], [2.352, 2.947, 20.59], [5.817, 3.183, 20.492], [4.062, 9.814, 22.327], [0.564, 3.312, 23.915], [7.565, 1.839, 22.523], [2.311, 2.163, 24.338], [5.59, 5.695, 20.388], [9.378, 6.987, 19.025], [5.837, 1.677, 16.829], [9.347, 5.739, 20.714], [9.315, 7.414, 24.34], [7.546, 2.996, 18.635], [5.813, 9.855, 24.284], [7.618, 9.63, 20.228], [0.565, 7.095, 22.523], [4.023, 3.118, 18.607], [9.528, 1.95, 16.816], [9.312, 9.855, 24.288], [4.231, 9.536, 20.136], [9.315, 0.727, 22.812], [4.064, 8.562, 23.911], [0.388, 9.583, 20.097], [2.313, 7.416, 24.341], [9.308, 3.23, 20.398], [5.943, 8.424, 20.421], [7.566, 9.812, 22.327], [4.063, 7.088, 22.526], [5.869, 0.465, 20.621], [9.274, 8.386, 20.569], [2.304, 8.943, 20.366], [5.793, 1.844, 18.909], [0.563, 1.847, 22.52], [2.385, 1.725, 18.835], [10.703, 5.529, 18.57], [7.565, 7.089, 22.524], [9.311, 4.605, 24.284], [6.034, 7.067, 18.866], [9.3, 0.486, 20.597], [10.399, 6.251, 15.835], [5.814, 2.163, 24.337], [4.06, 4.562, 22.331], [0.566, 4.425, 20.207], [5.746, 7.144, 16.862], [7.561, 4.563, 22.329], [4.063, 1.84, 22.524], [5.812, 4.604, 24.287], [4.062, 3.311, 23.914], [9.315, 2.163, 24.34], [2.311, 0.728, 22.809], [2.366, 5.515, 20.594], [5.814, 7.414, 24.338], [7.564, 3.311, 23.912], [2.313, 4.606, 24.294], [3.908, 1.612, 15.077], [10.367, 7.812, 11.05], [7.665, 8.298, 18.544], [0.786, 3.934, 16.506], [4.32, 9.696, 16.159], [7.574, 2.675, 15.826], [1.974, 0.24, 14.264], [2.27, 3.731, 14.421], [1.632, 6.31, 13.873], [2.541, 6.055, 16.379], [1.826, 8.299, 15.634], [0.466, 10.256, 16.203], [2.292, 0.437, 20.641], [8.923, 9.385, 15.061], [4.118, 0.485, 18.75], [2.852, 9.254, 13.261], [6.714, 9.752, 16.589], [8.155, 5.262, 15.497]]}, "run_times": ["melt and quench of 2 cells with the learned potential PET-MAD, 64 runs (162 atoms): 2,187 to 12,971 s each on 4 vCPUs (AMD EPYC, Intel Xeon).", "r²SCAN relaxation, 117 runs (162 atoms): 395 to 4,771 s each on 16 vCPUs (AMD EPYC, Intel Xeon).", "HSE06 single point (162 atoms): 1,364 s on 16 vCPUs (AMD EPYC)."]}